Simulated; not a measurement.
{"material": "amorphous SiO₂/largely crystalline HfO₂ with an oxide layer of 75% Ta and 25% Lu", "family": "dipole layers between amorphous silica and largely crystalline hafnia", "design": {"dopant": "Lu", "codopant": "Ta", "share": 75}, "added_cations_1e14_per_cm2": {"Lu": 1.81, "Ta": 5.44}, "method": "Learned potentials made this structure. NEP89 quenched the two films, and PET-MAD relaxed them, and then, with every mass set to 25 u, melted the middle of the stack at 5000 K, held it at 3200 K for 4.5 ps, cooled it to 1400 K in 9 ps and then to 100 K, and relaxed it. r²SCAN at 500 eV (PAW, Γ point, dipole correction) then relaxed it for up to 12 steps, towards 0.12 eV/Å. Atoms tagged 0 stayed where the potentials put them, and those tagged 2 moved as one body. The undoped stacks' and crystalline oxides' values were calculated beforehand in the DFT code, with the same PAW files. A threshold shift is the vacuum step of a blank, which is the same stack with a layer of HfO₂, less this stack's.", "check_against_measurements": "This method missed its check: for six elements, differences between mean shifts were 0.32 V off, where 0.25 was allowed and predicting no change gives 0.44. That supports a large change's direction, and not its size. The other quantities are unchecked. No measured shift was compared for Lu.", "limits": "There is no silicon channel, gate metal or fixed charge, and the layer was put at the interface by hand. The potentials have no explicit long-range electrostatics. PET-MAD's energies favour large dipoles more than r²SCAN's do, so it probably exaggerates differences between layers. The slab's free faces can set its gap. The melt's height is fixed by an assumed volume for each oxide, which the added thickness mostly repeats.", "note": "This is one small glass. Its step scatters from glass to glass by 0.6 to 1.2 V, depending on the layer, so only the mean of many is a prediction. A state's shares are as the DFT code divides it among the atoms, and another division would give other shares.", "zero_of_the_shifts": "The blank only adds HfO₂ to HfO₂, which should shift nothing, yet its vacuum step lies 0.26 ± 0.05 V from that of the stack with no layer, for an unknown cause. So the zero of these shifts is unsure by about that much, and those from the blank were mostly more negative than the measured ones.", "threshold_shift_of_all_cells_V": {"mean": 0.035, "standard_error": 0.078, "cells": 127, "mean_from_the_stack_with_no_layer": 0.296}, "r2SCAN": {"vacuum_step_hafnia_less_silica_eV": -0.373, "slab_gap_eV": 4.285, "highest_filled_state_shares": {"O": 0.95, "Si": 0.0, "Hf": 0.04, "Ta": 0.0, "Lu": 0.0}, "lowest_empty_state_shares": {"O": 0.35, "Si": 0.01, "Hf": 0.07, "Ta": 0.57, "Lu": 0.01}, "threshold_shift_V": -1.253, "largest_force_left_eV_per_angstrom": 0.109, "dopants": {"Lu": {"effective_coordination_number": 4.79, "oxygen_bond_angstrom": 2.168, "share_of_its_oxygens_on_Si": 0.36, "share_of_its_oxygens_on_Hf": 0.27}, "Ta": {"effective_coordination_number": 4.98, "oxygen_bond_angstrom": 1.932, "share_of_its_oxygens_on_Si": 0.16, "share_of_its_oxygens_on_Hf": 0.6}}, "Si_O_Si_bridges": 44, "oxygens_on_one_Si": 7, "O_O_bonds": 0}, "structure_from_the_learned_potentials": {"cell_angstrom": [10.5, 10.5, 30.0], "elements": "O O O Si O Si Si Si O O O O O O Si O Si Si O O O O O O Si O Si O O Si Si Si O Si O O O Si Si O O O O O O O O Si O O O Si O Si O O O O O O Si O Si O Si O Si O Si O Si O O O O O O O Hf O O O O O O Hf Hf Hf O Hf O Hf O O Hf O O O O O O O O O O Hf O O Hf O O O O Hf O Hf Hf O O O O Hf O Hf O O Hf O O O Hf Hf O O Hf Hf Hf Hf O Hf Hf O O Hf Ta Ta O O O O O O O Ta Ta O O O Lu Ta O Lu O O Ta O O O O O", "tags": "10100011111111100111100011000101010111110011101110101110000000100111000011211211212212221111122212121121122211221111222221211221111121222221222111111111111111111111111111", "positions_angstrom": [[5.569, 7.692, 11.595], [4.009, 0.845, 5.964], [3.103, 0.862, 10.379], [4.506, 9.771, 6.079], [3.148, 3.468, 6.432], [2.521, 4.906, 7.028], [3.506, 5.034, 9.977], [8.883, 3.011, 9.466], [7.352, 7.976, 17.284], [8.566, 8.93, 10.015], [0.138, 1.647, 13.034], [5.358, 9.312, 15.076], [2.866, 6.166, 10.827], [7.819, 9.214, 14.979], [7.596, 3.904, 13.908], [4.399, 2.02, 8.324], [7.486, 9.611, 6.271], [3.952, 2.13, 9.886], [3.268, 3.908, 17.451], [4.256, 9.984, 12.242], [6.869, 9.85, 12.526], [7.993, 0.663, 6.129], [10.472, 0.589, 6.514], [8.596, 8.468, 5.856], [5.614, 9.354, 11.636], [7.69, 6.467, 10.532], [9.773, 7.464, 6.412], [3.448, 8.718, 5.368], [9.188, 4.302, 8.542], [2.985, 0.441, 11.956], [3.411, 1.947, 7.027], [8.759, 7.636, 11.056], [0.634, 7.739, 5.523], [10.22, 3.008, 12.318], [2.069, 1.305, 7.685], [1.593, 10.163, 12.233], [3.347, 4.533, 13.348], [8.108, 9.21, 13.402], [2.422, 3.251, 13.337], [7.457, 3.39, 10.127], [2.666, 6.396, 6.32], [0.243, 10.16, 8.909], [9.515, 9.944, 13.112], [3.118, 3.491, 10.237], [1.093, 3.892, 12.499], [9.349, 5.873, 6.339], [5.757, 9.786, 10.054], [0.457, 0.096, 13.346], [10.363, 7.583, 10.574], [8.902, 1.745, 8.408], [5.354, 5.109, 10.456], [9.834, 4.478, 7.053], [3.021, 1.843, 12.784], [6.213, 3.62, 11.094], [9.894, 2.815, 10.721], [1.863, 9.152, 7.208], [10.144, 7.732, 7.989], [6.03, 9.548, 5.498], [9.42, 3.087, 6.248], [0.948, 4.583, 7.202], [9.185, 1.55, 6.807], [3.348, 5.159, 8.385], [6.083, 6.707, 10.42], [7.209, 9.273, 7.833], [2.166, 7.961, 6.094], [9.01, 3.686, 13.116], [10.051, 8.699, 9.311], [8.385, 7.786, 12.605], [1.078, 0.036, 7.57], [4.611, 9.432, 7.677], [5.838, 8.989, 8.631], [5.655, 7.423, 9.02], [10.387, 8.721, 16.87], [6.064, 4.02, 17.174], [1.729, 4.321, 24.58], [2.876, 4.573, 20.108], [8.085, 5.668, 18.515], [4.168, 0.812, 24.63], [9.546, 0.841, 18.508], [8.339, 2.722, 18.24], [1.764, 2.574, 22.623], [3.405, 2.127, 19.546], [1.728, 0.821, 24.576], [6.98, 7.816, 24.58], [8.438, 0.962, 20.376], [5.605, 4.315, 23.106], [0.357, 4.318, 23.104], [8.273, 6.064, 24.204], [0.463, 4.351, 20.935], [7.075, 2.42, 20.532], [3.667, 9.821, 19.879], [1.556, 6.125, 20.463], [1.777, 5.758, 15.741], [4.17, 4.314, 24.63], [5.605, 0.813, 23.107], [9.418, 0.817, 24.632], [2.817, 7.481, 19.69], [1.766, 9.566, 22.622], [6.187, 9.799, 18.919], [9.421, 4.316, 24.63], [4.959, 6.534, 16.048], [0.623, 7.901, 21.026], [9.736, 2.569, 22.814], [0.17, 2.453, 19.295], [8.237, 4.206, 20.584], [8.272, 9.564, 24.206], [9.742, 9.569, 22.816], [4.488, 2.564, 22.817], [7.419, 9.597, 20.478], [1.887, 2.914, 14.86], [7.015, 6.067, 22.621], [9.74, 6.066, 22.811], [2.246, 8.325, 16.257], [4.542, 4.047, 19.042], [5.796, 7.88, 20.938], [9.653, 4.273, 19.085], [8.27, 2.566, 24.207], [4.49, 9.563, 22.814], [7.016, 9.56, 22.623], [6.98, 4.318, 24.577], [1.73, 7.815, 24.574], [4.452, 0.65, 18.555], [1.766, 6.063, 22.618], [9.154, 7.561, 18.318], [0.134, 6.152, 19.011], [4.49, 6.064, 22.814], [0.354, 0.82, 23.107], [5.95, 0.786, 21.068], [1.026, 0.791, 21.065], [5.688, 4.173, 20.868], [1.758, 9.494, 20.439], [1.729, 2.652, 20.505], [9.422, 7.814, 24.626], [4.712, 8.871, 17.382], [0.357, 7.815, 23.102], [5.608, 7.813, 23.107], [3.021, 6.063, 24.202], [3.02, 2.566, 24.205], [4.17, 7.813, 24.63], [7.022, 5.925, 20.369], [3.021, 9.562, 24.204], [7.014, 2.564, 22.624], [6.977, 0.815, 24.577], [4.679, 8.037, 19.242], [4.051, 8.003, 15.485], [1.334, 10.234, 16.727], [7.941, 0.503, 17.08], [7.466, 5.294, 14.621], [3.434, 7.549, 13.809], [0.951, 10.101, 18.726], [6.514, 3.789, 12.64], [9.494, 6.457, 16.41], [0.477, 7.254, 13.881], [6.914, 2.35, 16.915], [0.513, 7.251, 15.693], [1.112, 10.294, 14.775], [7.394, 2.732, 15.087], [8.961, 9.466, 19.057], [2.199, 6.246, 12.831], [1.786, 4.017, 16.382], [5.263, 2.366, 10.808], [6.939, 5.902, 16.518], [0.131, 1.139, 16.829], [5.577, 0.956, 16.724], [6.614, 9.59, 16.555], [2.961, 0.528, 17.183], [5.812, 2.288, 18.872], [0.214, 4.005, 17.267], [8.188, 7.565, 20.254], [5.368, 6.045, 19.038]]}, "structure_after_r2SCAN": {"cell_angstrom": [10.5, 10.5, 30.0], "elements": "O O O Si O Si Si Si O O O O O O Si O Si Si O O O O O O Si O Si O O Si Si Si O Si O O O Si Si O O O O O O O O Si O O O Si O Si O O O O O O Si O Si O Si O Si O Si O Si O O O O O O O Hf O O O O O O Hf Hf Hf O Hf O Hf O O Hf O O O O O O O O O O Hf O O Hf O O O O Hf O Hf Hf O O O O Hf O Hf O O Hf O O O Hf Hf O O Hf Hf Hf Hf O Hf Hf O O Hf Ta Ta O O O O O O O Ta Ta O O O Lu Ta O Lu O O Ta O O O O O", "tags": "10100011111111100111100011000101010111110011101110101110000000100111000011211211212212221111122212121121122211221111222221211221111121222221222111111111111111111111111111", "positions_angstrom": [[5.592, 7.68, 11.575], [4.009, 0.845, 5.964], [3.121, 0.822, 10.267], [4.506, 9.771, 6.079], [3.148, 3.468, 6.432], [2.521, 4.906, 7.028], [3.512, 5.022, 9.971], [8.874, 3.008, 9.448], [7.385, 7.994, 17.09], [8.554, 8.917, 9.99], [0.12, 1.664, 13.003], [5.475, 9.241, 14.844], [2.883, 6.177, 10.793], [7.951, 9.317, 14.84], [7.648, 3.976, 13.781], [4.399, 2.02, 8.324], [7.486, 9.611, 6.271], [3.95, 2.128, 9.871], [3.25, 4.167, 17.252], [4.212, 9.94, 12.176], [6.851, 9.882, 12.441], [7.993, 0.663, 6.129], [10.472, 0.589, 6.514], [8.596, 8.468, 5.856], [5.59, 9.338, 11.599], [7.694, 6.434, 10.488], [9.773, 7.464, 6.412], [3.448, 8.718, 5.368], [9.188, 4.302, 8.542], [2.962, 0.392, 11.828], [3.411, 1.947, 7.027], [8.756, 7.611, 11.011], [0.634, 7.739, 5.523], [10.251, 3.021, 12.257], [2.069, 1.305, 7.685], [1.529, 10.18, 12.004], [3.446, 4.471, 13.161], [8.119, 9.246, 13.253], [2.497, 3.211, 13.204], [7.427, 3.376, 10.048], [2.666, 6.396, 6.32], [0.243, 10.16, 8.909], [9.484, 9.972, 12.809], [3.103, 3.481, 10.213], [1.147, 3.868, 12.408], [9.349, 5.873, 6.339], [5.741, 9.794, 10.032], [0.421, 0.084, 13.143], [10.358, 7.563, 10.541], [8.902, 1.745, 8.408], [5.347, 5.099, 10.413], [9.834, 4.478, 7.053], [3.024, 1.786, 12.651], [6.206, 3.616, 11.035], [9.896, 2.798, 10.678], [1.863, 9.152, 7.208], [10.144, 7.732, 7.989], [6.03, 9.548, 5.498], [9.42, 3.087, 6.248], [0.948, 4.583, 7.202], [9.185, 1.55, 6.807], [3.348, 5.159, 8.385], [6.091, 6.692, 10.404], [7.209, 9.273, 7.833], [2.166, 7.961, 6.094], [9.074, 3.796, 13.009], [10.046, 8.699, 9.308], [8.34, 7.776, 12.548], [1.078, 0.036, 7.57], [4.611, 9.432, 7.677], [5.838, 8.989, 8.631], [5.655, 7.423, 9.02], [10.431, 8.76, 16.655], [6.071, 4.036, 16.957], [1.868, 4.35, 24.282], [3.015, 4.602, 19.904], [8.185, 5.688, 18.256], [4.307, 0.84, 24.332], [9.64, 0.881, 18.266], [8.403, 2.765, 18.053], [1.903, 2.603, 22.326], [3.488, 2.185, 19.184], [1.867, 0.85, 24.279], [7.12, 7.844, 24.283], [8.563, 0.992, 20.128], [5.745, 4.344, 22.809], [0.496, 4.346, 22.807], [8.413, 6.093, 23.907], [0.581, 4.384, 20.636], [7.204, 2.459, 20.237], [3.772, 9.848, 19.609], [1.68, 6.152, 20.172], [1.758, 5.782, 15.274], [4.31, 4.342, 24.333], [5.744, 0.842, 22.81], [9.558, 0.845, 24.335], [2.931, 7.5, 19.384], [1.905, 9.594, 22.325], [6.276, 9.844, 18.616], [9.56, 4.344, 24.333], [4.925, 6.516, 15.858], [0.748, 7.927, 20.732], [9.876, 2.597, 22.517], [0.301, 2.505, 18.984], [8.359, 4.252, 20.336], [8.411, 9.592, 23.908], [9.881, 9.598, 22.519], [4.628, 2.592, 22.52], [7.509, 9.641, 20.196], [2.0, 2.868, 14.73], [7.155, 6.095, 22.324], [9.879, 6.095, 22.514], [2.285, 8.318, 16.057], [4.638, 4.072, 18.76], [5.907, 7.925, 20.644], [9.764, 4.319, 18.829], [8.41, 2.594, 23.91], [4.63, 9.591, 22.517], [7.156, 9.589, 22.326], [7.119, 4.346, 24.28], [1.869, 7.843, 24.276], [4.518, 0.662, 18.266], [1.906, 6.091, 22.321], [9.244, 7.598, 18.064], [0.241, 6.191, 18.729], [4.63, 6.092, 22.517], [0.494, 0.848, 22.81], [6.078, 0.813, 20.766], [1.145, 0.828, 20.763], [5.813, 4.195, 20.558], [1.868, 9.525, 20.162], [1.846, 2.694, 20.21], [9.561, 7.843, 24.329], [4.752, 8.942, 17.127], [0.497, 7.844, 22.805], [5.748, 7.842, 22.81], [3.161, 6.092, 23.905], [3.16, 2.594, 23.908], [4.31, 7.842, 24.333], [7.139, 5.956, 20.095], [3.161, 9.591, 23.907], [7.153, 2.593, 22.327], [7.117, 0.843, 24.28], [4.781, 8.052, 18.967], [4.094, 8.016, 15.285], [1.387, 10.258, 16.487], [7.998, 0.566, 16.888], [7.471, 5.377, 14.456], [3.462, 7.592, 13.61], [1.028, 10.138, 18.464], [6.548, 3.806, 12.558], [9.536, 6.515, 16.145], [0.438, 7.368, 13.606], [6.979, 2.359, 16.725], [0.522, 7.332, 15.413], [1.093, 10.181, 14.537], [7.487, 2.789, 14.924], [9.035, 9.507, 18.785], [2.196, 6.203, 12.793], [1.818, 4.116, 16.119], [5.252, 2.359, 10.796], [6.928, 5.93, 16.362], [0.174, 1.151, 16.545], [5.648, 0.97, 16.445], [6.682, 9.621, 16.353], [3.024, 0.553, 16.889], [5.904, 2.277, 18.6], [0.224, 4.082, 16.953], [8.303, 7.593, 19.994], [5.495, 6.084, 18.742]]}, "run_times": ["melt and quench of 2 cells with the learned potential PET-MAD, 64 runs (170 atoms): 3,289 to 6,056 s each on 4 vCPUs (AMD EPYC, Intel Xeon).", "r²SCAN relaxation, 127 runs (170 atoms): 133 to 1,243 s each on 16 vCPUs (AMD EPYC, Intel Xeon).", "HSE06 single point, 4 runs (170 atoms): 658 to 1,104 s each on 16 vCPUs (AMD EPYC, Intel Xeon)."]}